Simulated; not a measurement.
{"formula": "La2O3", "space_group": "P-3m1", "property": "the elastic constants, and the bulk, shear and Young's moduli, in a hybrid", "method": {"name": "small strains in a hybrid, starting from the crystal as relaxed in r²SCANh", "program": "dft", "run_in": "r²SCANh", "as_run": ["The DFT code strained the relaxed crystal in r²SCANh. Its stresses are corrected for a coarse k-mesh by runs of r²SCAN."], "by_quantity": ["bulk modulus: r²SCANh, Hill's mean"], "in_general": "The crystal is strained slightly along each independent direction, in the hybrid that relaxed it and its own magnetic order. Each cell's atoms are relaxed on a coarse k-mesh, and r²SCAN's change of stress on a fine one corrects for that, except in a magnetic or correlated insulator, or where a strain nearly closes r²SCAN's gap. The moduli are Hill's means at 0 K. The DFT code relaxes the crystal and each strained cell's atoms, and gives the stresses. Our own scripts combine them and fit the constants."}, "notes": ["The DFT code strained the relaxed crystal in r²SCANh. Its stresses are corrected for a coarse k-mesh by runs of r²SCAN."], "caution": "Some of these results are doubtful; see the notes after them.", "values": {"bulk_modulus_in_GPa": 124, "shear_modulus_in_GPa": 44, "Young's_modulus_in_GPa": 118}, "structure": {"cell": {"a": 3.929, "c": 6.123}, "sites": [["La", "2d", "1/3", "2/3", 0.2464], ["O", "1a", 0, 0, 0], ["O", "2d", "1/3", "2/3", 0.646]], "relaxed_in": "r²SCANh", "starting_structure": "a calculated one from the Materials Project"}, "notes_on_the_results": {"notes": ["Elastic constants in GPa (atoms relaxed under strains of about 1%, x along a and y in the plane of a and b): C₁₁ = 218, C₁₂ = 129, C₁₃ = 86.4, C₃₃ = 137, C₄₄ = 65.5, C₁₄ = 32.2.", "A polycrystal, by Hill's mean: bulk modulus 124 GPa, shear modulus 44.2 GPa, Young's modulus 118 GPa, Poisson's ratio 0.34. The crystal is so anisotropic that the mean is only a rough guide, since Reuss's and Voigt's bounds put the shear modulus between 35.3 and 53.1 GPa.", "Held at r²SCANh's lattice and not its own, and with its atoms relaxed, r²SCAN gives a bulk modulus of 124 GPa and a shear modulus of 43.6 GPa."]}, "run_times": {"this_calculation": ["r²SCAN relaxation in a fixed cell for the elastic constants, 5 runs (5 atoms, 288 k-points): from 6 s to 19 s (both of those: 4 steps) on 4 vCPUs, summing to 60 s.", "r²SCANh relaxation in a fixed cell for the elastic constants, 4 runs (5 atoms, 48 k-points): from 4 s (3 steps) to 5 s (2 steps) on 16 vCPUs (AMD EPYC), summing to 17 s.", "r²SCAN single point for the elastic constants, 8 runs (5 atoms): from 4 s (48 k-points) to 7 s (288 k-points) on 4 vCPUs, summing to 45 s.", "Together these used 12 vCPU-minutes."]}}